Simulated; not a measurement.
{"material": "amorphous Hf₀.₆Dy₀.₄O₁.₈ on 4H-SiC", "family": "amorphous insulators on GaN and silicon carbide", "design": {"channel": "4H-SiC", "host": "Hf", "guest": "Dy", "share": 0.4, "nitrogen": 0}, "what": "one periodic stack of partly crystallised Hf₀.₆Dy₀.₄O₁.₈ and 4H-SiC(0001), with two interfaces", "formula": "Dy14Hf21C120H24O75Si120", "method": "Quenched from the melt with the learned potential PET-MAD, and partly relaxed in r²SCAN (our DFT code) with the channel's inner planes held. The barriers use this stack's line-up, HSE06 edges for the channel, and dielectric-dependent PBE0 edges for the vibrating glass. The channel is two mirrored halves, whose backs are capped with hydrogen and face each other across a gap.", "check_against_measurements": {"summary": "Barriers for holes were compared with 18 photoemission values from three groups, mostly of simple oxides on GaN. A change of insulator within one group's values was 0.63 eV off, against 1.03 eV for predicting no change, but among the metal oxides alone it was hardly better than predicting no change. Barriers for electrons failed the same check (1.6 eV off, no better than no change), and oxynitrides, the interface's own dipole and the other properties are unchecked.", "properties": {"barrier for holes": {"bar": "missed, with an error in a change of 0.63 eV, where 0.5 was allowed and predicting no change gives 1.03", "least_change_taken_as_resolved": "0.65 eV"}}, "failed": {"barrier for electrons": "an error in a change of 1.63 eV, against a bar of 0.50 and 1.60 for predicting no change"}}, "known_limit": "Against 12 measured cases on GaN and SiC, ten of this method's conduction edges were within about 0.8 eV, as often high as low. MgO's was about 3 eV too low, and that of an oxide of Al and Ti 1.5 eV too high. So a change in the barrier for electrons between insulators was no better than predicting none. Where our DFT code holds a lanthanide's 4f shell in the core, it uses pslibrary's PAW files with an added f projector. That projector was set by agreement with VASP, so a repeat in VASP isn't wholly independent.", "caveats": ["The learned potential treated Dy as Y. DFT has Dy with its 4f shell in the core, so the edges leave out any 4f levels.", "By our own rule, a cell is partly crystallised if its cations' strongest Bragg peak is over half a perfect crystal's. Glassy ones have 0.15 to 0.4 of it, and some lie between.", "The hybrid's gaps of these glasses can miss those of real films by about 2 eV either way. Silica's is 9.9 eV against a measured 8.9 (Afanas'ev and Stesmans, 2000), and MgO's barriers on GaN are 2.3 eV for holes and 0.1 for electrons, against a measured 1.2 and 2.8 (Supardan and colleagues, 2019)."], "against_photoemission": "This very pair wasn't compared. In the check's HfO₂ on 4H-SiC, the insulator's conduction edge over the channel's valence edge is 0.23 eV above one group's measured value, and the barrier for holes is 0.57 eV above one group's measured value. This design may miss by another amount.", "quench_ps": 13.8, "partly_crystallised": true, "strongest_bragg_peak_of_the_cations": 0.632, "barriers_ev": {"electrons": 0.584, "holes": 2.379}, "r2scan_gap_at_one_k_point_ev": 2.952, "largest_force_left_ev_angstrom": 0.129, "structure_from_learned_potential": {"lattice_angstrom": [[9.228, 5.328, 0.0], [-9.228, 5.328, 0.0], [0.0, 0.0, 44.395]], "sites_fractional": [["Si", 0.9978, 0.502, 0.6178], ["Si", 0.1677, 0.8378, 0.6179], ["Si", 0.0026, 0.0055, 0.6181], ["Si", 0.168, 0.3351, 0.6178], ["Si", 0.3341, 0.6692, 0.6195], ["Si", 0.3347, 0.1707, 0.6161], ["Si", 0.5018, 0.5049, 0.6178], ["Si", 0.6681, 0.8377, 0.6183], ["Si", 0.4974, 0.0027, 0.617], ["Si", 0.6633, 0.3324, 0.6171], ["Si", 0.834, 0.6703, 0.6182], ["Si", 0.8318, 0.1685, 0.6164], ["C", 0.1674, 0.6692, 0.6045], ["C", 0.3323, 0.0024, 0.6027], ["C", 0.1679, 0.1703, 0.6029], ["C", 0.334, 0.5036, 0.6042], ["C", 0.4993, 0.8352, 0.6043], ["C", 0.5, 0.3381, 0.6029], ["C", 0.6675, 0.6706, 0.6038], ["C", 0.8338, 0.0019, 0.6034], ["C", 0.6644, 0.1669, 0.6026], ["C", 0.8321, 0.5017, 0.6036], ["C", 0.001, 0.8364, 0.6039], ["C", 0.0011, 0.3364, 0.6038], ["Si", 0.1669, 0.6671, 0.5612], ["Si", 0.3329, 0.0002, 0.5604], ["Si", 0.1666, 0.1672, 0.5605], ["Si", 0.3334, 0.5008, 0.561], ["Si", 0.4997, 0.8333, 0.5611], ["Si", 0.5, 0.3345, 0.5605], ["Si", 0.6669, 0.6674, 0.5609], ["Si", 0.8332, 0.9998, 0.5608], ["Si", 0.6661, 0.1665, 0.5604], ["Si", 0.8332, 0.5004, 0.5609], ["Si", 0.0002, 0.8338, 0.561], ["Si", 0.0003, 0.334, 0.5608], ["C", 0.1667, 0.5, 0.5465], ["C", 0.3333, 0.8333, 0.5465], ["C", 0.1667, 1.0, 0.5465], ["C", 0.3333, 0.3333, 0.5465], ["C", 0.5, 0.6667, 0.5465], ["C", 0.5, 0.1667, 0.5465], ["C", 0.6667, 0.5, 0.5465], ["C", 0.8333, 0.8333, 0.5465], ["C", 0.6667, 1.0, 0.5465], ["C", 0.8333, 0.3333, 0.5465], ["C", 0.0, 0.6667, 0.5465], ["C", 0.0, 0.1667, 0.5465], ["Si", 0.1667, 0.5, 0.5038], ["Si", 0.3333, 0.8333, 0.5038], ["Si", 0.1667, 1.0, 0.5038], ["Si", 0.3333, 0.3333, 0.5038], ["Si", 0.5, 0.6667, 0.5038], ["Si", 0.5, 0.1667, 0.5038], ["Si", 0.6667, 0.5, 0.5038], ["Si", 0.8333, 0.8333, 0.5038], ["Si", 0.6667, 1.0, 0.5038], ["Si", 0.8333, 0.3333, 0.5038], ["Si", 0.0, 0.6667, 0.5038], ["Si", 0.0, 0.1667, 0.5038], ["C", 0.1667, 0.6667, 0.4896], ["C", 0.3333, 0.0, 0.4896], ["C", 0.1667, 0.1667, 0.4896], ["C", 0.3333, 0.5, 0.4896], ["C", 0.5, 0.8333, 0.4896], ["C", 0.5, 0.3333, 0.4896], ["C", 0.6667, 0.6667, 0.4896], ["C", 0.8333, 0.0, 0.4896], ["C", 0.6667, 0.1667, 0.4896], ["C", 0.8333, 0.5, 0.4896], ["C", 0.0, 0.8333, 0.4896], ["C", 0.0, 0.3333, 0.4896], ["Si", 0.1667, 0.6667, 0.4471], ["Si", 0.3333, 0.0, 0.4471], ["Si", 0.1667, 0.1667, 0.4471], ["Si", 0.3333, 0.5, 0.4471], ["Si", 0.5, 0.8333, 0.4471], ["Si", 0.5, 0.3333, 0.4471], ["Si", 0.6667, 0.6667, 0.4471], ["Si", 0.8333, 0.0, 0.4471], ["Si", 0.6667, 0.1667, 0.4471], ["Si", 0.8333, 0.5, 0.4471], ["Si", 0.0, 0.8333, 0.4471], ["Si", 0.0, 0.3333, 0.4471], ["C", 1.0, 0.5, 0.4331], ["C", 0.1667, 0.8333, 0.4331], ["C", 0.0, 0.0, 0.4331], ["C", 0.1667, 0.3333, 0.4331], ["C", 0.3333, 0.6667, 0.4331], ["C", 0.3333, 0.1667, 0.4331], ["C", 0.5, 0.5, 0.4331], ["C", 0.6667, 0.8333, 0.4331], ["C", 0.5, 1.0, 0.4331], ["C", 0.6667, 0.3333, 0.4331], ["C", 0.8333, 0.6667, 0.4331], ["C", 0.8333, 0.1667, 0.4331], ["Si", 1.0, 0.5, 0.3904], ["Si", 0.1667, 0.8333, 0.3904], ["Si", 0.0, 0.0, 0.3904], ["Si", 0.1667, 0.3333, 0.3904], ["Si", 0.3333, 0.6667, 0.3904], ["Si", 0.3333, 0.1667, 0.3904], ["Si", 0.5, 0.5, 0.3904], ["Si", 0.6667, 0.8333, 0.3904], ["Si", 0.5, 1.0, 0.3904], ["Si", 0.6667, 0.3333, 0.3904], ["Si", 0.8333, 0.6667, 0.3904], ["Si", 0.8333, 0.1667, 0.3904], ["C", 0.1667, 0.6667, 0.3762], ["C", 0.3333, 0.0, 0.3762], ["C", 0.1667, 0.1667, 0.3762], ["C", 0.3333, 0.5, 0.3762], ["C", 0.5, 0.8333, 0.3762], ["C", 0.5, 0.3333, 0.3762], ["C", 0.6667, 0.6667, 0.3762], ["C", 0.8333, 0.0, 0.3762], ["C", 0.6667, 0.1667, 0.3762], ["C", 0.8333, 0.5, 0.3762], ["C", 0.0, 0.8333, 0.3762], ["C", 0.0, 0.3333, 0.3762], ["H", 0.1667, 0.6667, 0.3521], ["H", 0.3333, 0.0, 0.3521], ["H", 0.1667, 0.1667, 0.3521], ["H", 0.3333, 0.5, 0.3521], ["H", 0.5, 0.8333, 0.3521], ["H", 0.5, 0.3333, 0.3521], ["H", 0.6667, 0.6667, 0.3521], ["H", 0.8333, 0.0, 0.3521], ["H", 0.6667, 0.1667, 0.3521], ["H", 0.8333, 0.5, 0.3521], ["H", 0.0, 0.8333, 0.3521], ["H", 0.0, 0.3333, 0.3521], ["Si", 0.9993, 0.5013, 0.0001], ["Si", 0.1607, 0.8328, 0.9978], ["Si", 0.9976, 0.9977, 0.0007], ["Si", 0.1649, 0.3374, 0.0025], ["Si", 0.3333, 0.6694, 0.9995], ["Si", 0.3297, 0.1698, 0.9996], ["Si", 0.5009, 0.5055, 0.9996], ["Si", 0.6653, 0.8345, 0.0002], ["Si", 0.4986, 0.0019, 0.9993], ["Si", 0.6673, 0.3293, 0.9999], ["Si", 0.8314, 0.668, 0.9989], ["Si", 0.8332, 0.1671, 0.0007], ["C", 0.1667, 0.6696, 0.0133], ["C", 0.3296, 0.0011, 0.0124], ["C", 0.1636, 0.1677, 0.0143], ["C", 0.334, 0.5032, 0.0143], ["C", 0.4982, 0.8348, 0.0138], ["C", 0.4999, 0.3354, 0.0128], ["C", 0.6663, 0.6681, 0.0142], ["C", 0.8328, 0.9999, 0.0141], ["C", 0.6657, 0.165, 0.015], ["C", 0.8317, 0.5005, 0.0132], ["C", 0.9977, 0.8325, 0.0143], ["C", 0.9981, 0.3349, 0.015], ["Si", 0.1669, 0.6677, 0.0562], ["Si", 0.3324, 0.9999, 0.0559], ["Si", 0.1661, 0.1665, 0.0569], ["Si", 0.3339, 0.5011, 0.0569], ["Si", 0.4995, 0.8336, 0.0565], ["Si", 0.5001, 0.3338, 0.0562], ["Si", 0.6668, 0.6668, 0.0566], ["Si", 0.8331, 0.9997, 0.0567], ["Si", 0.6664, 0.1662, 0.0569], ["Si", 0.833, 0.5002, 0.0562], ["Si", 0.9996, 0.8329, 0.0566], ["Si", 0.9994, 0.3337, 0.0572], ["C", 0.1667, 0.5, 0.0708], ["C", 0.3333, 0.8333, 0.0708], ["C", 0.1667, 1.0, 0.0708], ["C", 0.3333, 0.3333, 0.0708], ["C", 0.5, 0.6667, 0.0708], ["C", 0.5, 0.1667, 0.0708], ["C", 0.6667, 0.5, 0.0708], ["C", 0.8333, 0.8333, 0.0708], ["C", 0.6667, 1.0, 0.0708], ["C", 0.8333, 0.3333, 0.0708], ["C", 0.0, 0.6667, 0.0708], ["C", 0.0, 0.1667, 0.0708], ["Si", 0.1667, 0.5, 0.1134], ["Si", 0.3333, 0.8333, 0.1134], ["Si", 0.1667, 1.0, 0.1134], ["Si", 0.3333, 0.3333, 0.1134], ["Si", 0.5, 0.6667, 0.1134], ["Si", 0.5, 0.1667, 0.1134], ["Si", 0.6667, 0.5, 0.1134], ["Si", 0.8333, 0.8333, 0.1134], ["Si", 0.6667, 1.0, 0.1134], ["Si", 0.8333, 0.3333, 0.1134], ["Si", 0.0, 0.6667, 0.1134], ["Si", 0.0, 0.1667, 0.1134], ["C", 0.1667, 0.6667, 0.1276], ["C", 0.3333, 0.0, 0.1276], ["C", 0.1667, 0.1667, 0.1276], ["C", 0.3333, 0.5, 0.1276], ["C", 0.5, 0.8333, 0.1276], ["C", 0.5, 0.3333, 0.1276], ["C", 0.6667, 0.6667, 0.1276], ["C", 0.8333, 0.0, 0.1276], ["C", 0.6667, 0.1667, 0.1276], ["C", 0.8333, 0.5, 0.1276], ["C", 0.0, 0.8333, 0.1276], ["C", 0.0, 0.3333, 0.1276], ["Si", 0.1667, 0.6667, 0.1702], ["Si", 0.3333, 0.0, 0.1702], ["Si", 0.1667, 0.1667, 0.1702], ["Si", 0.3333, 0.5, 0.1702], ["Si", 0.5, 0.8333, 0.1702], ["Si", 0.5, 0.3333, 0.1702], ["Si", 0.6667, 0.6667, 0.1702], ["Si", 0.8333, 0.0, 0.1702], ["Si", 0.6667, 0.1667, 0.1702], ["Si", 0.8333, 0.5, 0.1702], ["Si", 0.0, 0.8333, 0.1702], ["Si", 0.0, 0.3333, 0.1702], ["C", 1.0, 0.5, 0.1842], ["C", 0.1667, 0.8333, 0.1842], ["C", 0.0, 0.0, 0.1842], ["C", 0.1667, 0.3333, 0.1842], ["C", 0.3333, 0.6667, 0.1842], ["C", 0.3333, 0.1667, 0.1842], ["C", 0.5, 0.5, 0.1842], ["C", 0.6667, 0.8333, 0.1842], ["C", 0.5, 1.0, 0.1842], ["C", 0.6667, 0.3333, 0.1842], ["C", 0.8333, 0.6667, 0.1842], ["C", 0.8333, 0.1667, 0.1842], ["Si", 1.0, 0.5, 0.2269], ["Si", 0.1667, 0.8333, 0.2269], ["Si", 0.0, 0.0, 0.2269], ["Si", 0.1667, 0.3333, 0.2269], ["Si", 0.3333, 0.6667, 0.2269], ["Si", 0.3333, 0.1667, 0.2269], ["Si", 0.5, 0.5, 0.2269], ["Si", 0.6667, 0.8333, 0.2269], ["Si", 0.5, 1.0, 0.2269], ["Si", 0.6667, 0.3333, 0.2269], ["Si", 0.8333, 0.6667, 0.2269], ["Si", 0.8333, 0.1667, 0.2269], ["C", 0.1667, 0.6667, 0.2411], ["C", 0.3333, 0.0, 0.2411], ["C", 0.1667, 0.1667, 0.2411], ["C", 0.3333, 0.5, 0.2411], ["C", 0.5, 0.8333, 0.2411], ["C", 0.5, 0.3333, 0.2411], ["C", 0.6667, 0.6667, 0.2411], ["C", 0.8333, 0.0, 0.2411], ["C", 0.6667, 0.1667, 0.2411], ["C", 0.8333, 0.5, 0.2411], ["C", 0.0, 0.8333, 0.2411], ["C", 0.0, 0.3333, 0.2411], ["H", 0.1667, 0.6667, 0.2652], ["H", 0.3333, 0.0, 0.2652], ["H", 0.1667, 0.1667, 0.2652], ["H", 0.3333, 0.5, 0.2652], ["H", 0.5, 0.8333, 0.2652], ["H", 0.5, 0.3333, 0.2652], ["H", 0.6667, 0.6667, 0.2652], ["H", 0.8333, 0.0, 0.2652], ["H", 0.6667, 0.1667, 0.2652], ["H", 0.8333, 0.5, 0.2652], ["H", 0.0, 0.8333, 0.2652], ["H", 0.0, 0.3333, 0.2652], ["Hf", 0.1988, 0.0452, 0.8761], ["O", 0.3864, 0.0523, 0.885], ["O", 0.6536, 0.3242, 0.6533], ["O", 0.9828, 0.0583, 0.7923], ["Hf", 0.9758, 0.333, 0.8743], ["O", 0.4988, 0.5127, 0.6555], ["O", 0.4408, 0.516, 0.7183], ["O", 0.1357, 0.4868, 0.7061], ["Hf", 0.5398, 0.6925, 0.9314], ["Hf", 0.5281, 0.6829, 0.6873], ["Hf", 0.3246, 0.4201, 0.879], ["O", 0.346, 0.6142, 0.9066], ["O", 0.2558, 0.8469, 0.7105], ["Dy", 0.8288, 0.0057, 0.7527], ["Dy", 0.9159, 0.8622, 0.6901], ["O", 0.6949, 0.7909, 0.8986], ["O", 0.9827, 0.6583, 0.7054], ["O", 0.8329, 0.165, 0.9017], ["Hf", 0.1558, 0.6595, 0.6844], ["O", 0.4199, 0.8388, 0.798], ["O", 0.9844, 0.9036, 0.7405], ["O", 0.6576, 0.8279, 0.9637], ["O", 0.5761, 0.9365, 0.9103], ["O", 0.8137, 0.624, 0.8356], ["Dy", 0.9931, 0.2617, 0.6886], ["O", 0.3342, 0.6601, 0.9617], ["O", 0.31, 0.2441, 0.9068], ["O", 0.0983, 0.9187, 0.8405], ["O", 0.0501, 0.525, 0.8992], ["O", 0.5059, 0.0094, 0.9627], ["O", 0.664, 0.3084, 0.9632], ["O", 0.2751, 0.2332, 0.7936], ["Hf", 0.9832, 0.8135, 0.9317], ["O", 0.8279, 0.1696, 0.6528], ["O", 0.053, 0.6928, 0.8056], ["O", 0.6441, 0.3349, 0.79], ["O", 0.4862, 0.0051, 0.6543], ["O", 0.5046, 0.5183, 0.9621], ["O", 0.1649, 0.4119, 0.8527], ["Hf", 0.6909, 0.2658, 0.7453], ["Hf", 0.6326, 0.5861, 0.7492], ["Dy", 0.892, 0.8264, 0.8076], ["Dy", 0.1738, 0.1067, 0.7538], ["O", 0.5801, 0.3754, 0.8524], ["O", 0.5181, 0.8322, 0.7111], ["O", 0.3417, 0.1725, 0.6532], ["Hf", 0.5655, 0.1815, 0.8625], ["O", 0.9419, 0.14, 0.8519], ["O", 0.5099, 0.5097, 0.7877], ["O", 0.3345, 0.6691, 0.6576], ["Hf", 0.1455, 0.1792, 0.9374], ["O", 0.2163, 0.6581, 0.7547], ["O", 0.6313, 0.043, 0.8518], ["Dy", 0.3446, 0.8333, 0.8977], ["O", 0.1399, 0.8262, 0.961], ["O", 0.8235, 0.6329, 0.773], ["O", 0.265, 0.2386, 0.8509], ["Hf", 0.2767, 0.8883, 0.815], ["O", 0.2653, 0.1327, 0.7091], ["Dy", 0.0555, 0.7388, 0.7515], ["Hf", 0.1029, 0.4442, 0.7533], ["O", 0.6664, 0.0741, 0.7578], ["O", 0.1399, 0.8393, 0.9006], ["O", 0.2457, 0.9428, 0.7714], ["O", 0.1346, 0.3932, 0.7937], ["O", 0.4164, 0.1077, 0.826], ["O", 0.7057, 0.7072, 0.71], ["Hf", 0.6766, 0.1314, 0.9351], ["O", 0.6619, 0.8379, 0.6557], ["O", 0.9044, 0.4185, 0.7648], ["O", 0.7243, 0.8173, 0.8411], ["O", 0.1805, 0.8445, 0.6555], ["O", 0.0069, 0.9973, 0.963], ["Hf", 0.7487, 0.9831, 0.8746], ["O", 0.9963, 0.508, 0.6553], ["O", 0.5115, 0.1039, 0.7152], ["O", 0.8082, 0.2883, 0.7084], ["Dy", 0.7854, 0.4807, 0.6851], ["O", 0.0101, 0.0149, 0.6543], ["Hf", 0.47, 0.3274, 0.8124], ["O", 0.8347, 0.1672, 0.964], ["Dy", 0.6601, 0.0449, 0.687], ["O", 0.4735, 0.5566, 0.8487], ["O", 0.2614, 0.7747, 0.8531], ["O", 0.8892, 0.4145, 0.8439], ["Dy", 0.5181, 0.7081, 0.8104], ["O", 0.636, 0.2555, 0.9054], ["Dy", 0.0192, 0.6677, 0.864], ["Hf", 0.1557, 0.5042, 0.9355], ["O", 0.0731, 0.2447, 0.7367], ["O", 0.8352, 0.6791, 0.9621], ["Dy", 0.5206, 0.3438, 0.9334], ["O", 0.8457, 0.0275, 0.7045], ["O", 0.1627, 0.3443, 0.9649], ["O", 0.689, 0.7896, 0.7747], ["O", 0.3184, 0.1867, 0.9623], ["Dy", 0.4187, 0.8893, 0.7483], ["Hf", 0.3434, 0.0266, 0.6846], ["Hf", 0.6828, 0.6298, 0.8695], ["O", 0.0401, 0.0116, 0.9068], ["Dy", 0.3378, 0.3357, 0.6854], ["O", 0.0116, 0.5007, 0.9635], ["Hf", 0.1119, 0.2349, 0.8193], ["Hf", 0.8527, 0.4967, 0.8041], ["O", 0.5317, 0.5179, 0.9042], ["O", 0.173, 0.3314, 0.6551], ["O", 0.1277, 0.3303, 0.9093], ["O", 0.8584, 0.6707, 0.8967], ["O", 0.65, 0.4232, 0.7283], ["O", 0.8331, 0.6729, 0.655]]}, "structure_after_r2scan": {"lattice_angstrom": [[9.228, 5.328, 0.0], [-9.228, 5.328, 0.0], [0.0, 0.0, 44.395]], "sites_fractional": [["Si", 0.9987, 0.5003, 0.6175], ["Si", 0.1675, 0.8359, 0.6181], ["Si", 0.0024, 0.0038, 0.6183], ["Si", 0.1691, 0.333, 0.6174], ["Si", 0.3337, 0.6672, 0.6187], ["Si", 0.3352, 0.1677, 0.6162], ["Si", 0.501, 0.5022, 0.6174], ["Si", 0.6675, 0.8351, 0.6177], ["Si", 0.4991, 0.0009, 0.6168], ["Si", 0.6635, 0.331, 0.6171], ["Si", 0.8337, 0.6673, 0.6184], ["Si", 0.8318, 0.1662, 0.6164], ["C", 0.1671, 0.6679, 0.6043], ["C", 0.333, 1.0, 0.6029], ["C", 0.1682, 0.1676, 0.6029], ["C", 0.334, 0.5017, 0.6038], ["C", 0.4996, 0.8335, 0.6039], ["C", 0.4998, 0.3357, 0.6029], ["C", 0.6676, 0.6682, 0.6038], ["C", 0.8339, 0.0001, 0.6033], ["C", 0.6653, 0.1659, 0.6026], ["C", 0.8325, 0.4999, 0.6036], ["C", 0.0006, 0.8346, 0.6042], ["C", 0.0014, 0.3343, 0.6039], ["Si", 0.1668, 0.667, 0.5611], ["Si", 0.3329, 0.9997, 0.5605], ["Si", 0.1667, 0.1667, 0.5606], ["Si", 0.3334, 0.5004, 0.5609], ["Si", 0.4998, 0.8332, 0.561], ["Si", 0.4999, 0.3341, 0.5605], ["Si", 0.6669, 0.667, 0.561], ["Si", 0.8333, 0.9996, 0.5608], ["Si", 0.6662, 0.1664, 0.5605], ["Si", 0.8332, 0.5001, 0.5609], ["Si", 0.0001, 0.8336, 0.5612], ["Si", 0.0004, 0.3336, 0.5609], ["C", 0.1667, 0.5, 0.5465], ["C", 0.3333, 0.8333, 0.5465], ["C", 0.1667, 1.0, 0.5465], ["C", 0.3333, 0.3333, 0.5465], ["C", 0.5, 0.6667, 0.5465], ["C", 0.5, 0.1667, 0.5465], ["C", 0.6667, 0.5, 0.5465], ["C", 0.8333, 0.8333, 0.5465], ["C", 0.6667, 1.0, 0.5465], ["C", 0.8333, 0.3333, 0.5465], ["C", 0.0, 0.6667, 0.5465], ["C", 0.0, 0.1667, 0.5465], ["Si", 0.1667, 0.5, 0.5038], ["Si", 0.3333, 0.8333, 0.5038], ["Si", 0.1667, 1.0, 0.5038], ["Si", 0.3333, 0.3333, 0.5038], ["Si", 0.5, 0.6667, 0.5038], ["Si", 0.5, 0.1667, 0.5038], ["Si", 0.6667, 0.5, 0.5038], ["Si", 0.8333, 0.8333, 0.5038], ["Si", 0.6667, 1.0, 0.5038], ["Si", 0.8333, 0.3333, 0.5038], ["Si", 0.0, 0.6667, 0.5038], ["Si", 0.0, 0.1667, 0.5038], ["C", 0.1667, 0.6667, 0.4896], ["C", 0.3333, 0.0, 0.4896], ["C", 0.1667, 0.1667, 0.4896], ["C", 0.3333, 0.5, 0.4896], ["C", 0.5, 0.8333, 0.4896], ["C", 0.5, 0.3333, 0.4896], ["C", 0.6667, 0.6667, 0.4896], ["C", 0.8333, 0.0, 0.4896], ["C", 0.6667, 0.1667, 0.4896], ["C", 0.8333, 0.5, 0.4896], ["C", 0.0, 0.8333, 0.4896], ["C", 0.0, 0.3333, 0.4896], ["Si", 0.1667, 0.6667, 0.4471], ["Si", 0.3333, 0.0, 0.4471], ["Si", 0.1667, 0.1667, 0.4471], ["Si", 0.3333, 0.5, 0.4471], ["Si", 0.5, 0.8333, 0.4471], ["Si", 0.5, 0.3333, 0.4471], ["Si", 0.6667, 0.6667, 0.4471], ["Si", 0.8333, 0.0, 0.4471], ["Si", 0.6667, 0.1667, 0.4471], ["Si", 0.8333, 0.5, 0.4471], ["Si", 0.0, 0.8333, 0.4471], ["Si", 0.0, 0.3333, 0.4471], ["C", 1.0, 0.5, 0.4331], ["C", 0.1667, 0.8333, 0.4331], ["C", 0.0, 0.0, 0.4331], ["C", 0.1667, 0.3333, 0.4331], ["C", 0.3333, 0.6667, 0.4331], ["C", 0.3333, 0.1667, 0.4331], ["C", 0.5, 0.5, 0.4331], ["C", 0.6667, 0.8333, 0.4331], ["C", 0.5, 1.0, 0.4331], ["C", 0.6667, 0.3333, 0.4331], ["C", 0.8333, 0.6667, 0.4331], ["C", 0.8333, 0.1667, 0.4331], ["Si", 1.0, 0.5, 0.3904], ["Si", 0.1667, 0.8333, 0.3904], ["Si", 0.0, 0.0, 0.3904], ["Si", 0.1667, 0.3333, 0.3904], ["Si", 0.3333, 0.6667, 0.3904], ["Si", 0.3333, 0.1667, 0.3904], ["Si", 0.5, 0.5, 0.3904], ["Si", 0.6667, 0.8333, 0.3904], ["Si", 0.5, 1.0, 0.3904], ["Si", 0.6667, 0.3333, 0.3904], ["Si", 0.8333, 0.6667, 0.3904], ["Si", 0.8333, 0.1667, 0.3904], ["C", 0.1667, 0.6667, 0.3762], ["C", 0.3333, 0.0, 0.3762], ["C", 0.1667, 0.1667, 0.3762], ["C", 0.3333, 0.5, 0.3762], ["C", 0.5, 0.8333, 0.3762], ["C", 0.5, 0.3333, 0.3762], ["C", 0.6667, 0.6667, 0.3762], ["C", 0.8333, 0.0, 0.3762], ["C", 0.6667, 0.1667, 0.3762], ["C", 0.8333, 0.5, 0.3762], ["C", 0.0, 0.8333, 0.3762], ["C", 0.0, 0.3333, 0.3762], ["H", 0.1667, 0.6667, 0.3521], ["H", 0.3333, 0.0, 0.3521], ["H", 0.1667, 0.1667, 0.3521], ["H", 0.3333, 0.5, 0.3521], ["H", 0.5, 0.8333, 0.3521], ["H", 0.5, 0.3333, 0.3521], ["H", 0.6667, 0.6667, 0.3521], ["H", 0.8333, 0.0, 0.3521], ["H", 0.6667, 0.1667, 0.3521], ["H", 0.8333, 0.5, 0.3521], ["H", 0.0, 0.8333, 0.3521], ["H", 0.0, 0.3333, 0.3521], ["Si", 0.0013, 0.4988, 0.9996], ["Si", 0.1617, 0.8303, 0.9981], ["Si", 0.9979, 0.9946, 0.0006], ["Si", 0.1653, 0.3331, 0.0024], ["Si", 0.3337, 0.6667, 0.999], ["Si", 0.3314, 0.167, 1.0], ["Si", 0.502, 0.5023, 0.9994], ["Si", 0.6659, 0.8317, 1.0], ["Si", 0.4992, 0.999, 0.9991], ["Si", 0.6697, 0.327, 0.9999], ["Si", 0.8319, 0.6654, 0.9989], ["Si", 0.8342, 0.1645, 0.0006], ["C", 0.1676, 0.6672, 0.0132], ["C", 0.3307, 0.9986, 0.0124], ["C", 0.1646, 0.1648, 0.0143], ["C", 0.3344, 0.5003, 0.0138], ["C", 0.4986, 0.8322, 0.0135], ["C", 0.5016, 0.3333, 0.0128], ["C", 0.6667, 0.6657, 0.014], ["C", 0.8333, 0.9974, 0.014], ["C", 0.6664, 0.1623, 0.0149], ["C", 0.8337, 0.4987, 0.0129], ["C", 0.9983, 0.8301, 0.0143], ["C", 0.9992, 0.3326, 0.0148], ["Si", 0.1671, 0.6673, 0.0561], ["Si", 0.3326, 0.9995, 0.0559], ["Si", 0.166, 0.1659, 0.0569], ["Si", 0.3339, 0.5007, 0.0566], ["Si", 0.4994, 0.8331, 0.0563], ["Si", 0.5005, 0.3336, 0.0562], ["Si", 0.6668, 0.6665, 0.0565], ["Si", 0.8331, 0.9992, 0.0566], ["Si", 0.6665, 0.1657, 0.0568], ["Si", 0.8335, 0.4999, 0.0561], ["Si", 0.9995, 0.8324, 0.0566], ["Si", 0.9994, 0.3333, 0.057], ["C", 0.1667, 0.5, 0.0708], ["C", 0.3333, 0.8333, 0.0708], ["C", 0.1667, 1.0, 0.0708], ["C", 0.3333, 0.3333, 0.0708], ["C", 0.5, 0.6667, 0.0708], ["C", 0.5, 0.1667, 0.0708], ["C", 0.6667, 0.5, 0.0708], ["C", 0.8333, 0.8333, 0.0708], ["C", 0.6667, 1.0, 0.0708], ["C", 0.8333, 0.3333, 0.0708], ["C", 0.0, 0.6667, 0.0708], ["C", 0.0, 0.1667, 0.0708], ["Si", 0.1667, 0.5, 0.1134], ["Si", 0.3333, 0.8333, 0.1134], ["Si", 0.1667, 1.0, 0.1134], ["Si", 0.3333, 0.3333, 0.1134], ["Si", 0.5, 0.6667, 0.1134], ["Si", 0.5, 0.1667, 0.1134], ["Si", 0.6667, 0.5, 0.1134], ["Si", 0.8333, 0.8333, 0.1134], ["Si", 0.6667, 1.0, 0.1134], ["Si", 0.8333, 0.3333, 0.1134], ["Si", 0.0, 0.6667, 0.1134], ["Si", 0.0, 0.1667, 0.1134], ["C", 0.1667, 0.6667, 0.1276], ["C", 0.3333, 0.0, 0.1276], ["C", 0.1667, 0.1667, 0.1276], ["C", 0.3333, 0.5, 0.1276], ["C", 0.5, 0.8333, 0.1276], ["C", 0.5, 0.3333, 0.1276], ["C", 0.6667, 0.6667, 0.1276], ["C", 0.8333, 0.0, 0.1276], ["C", 0.6667, 0.1667, 0.1276], ["C", 0.8333, 0.5, 0.1276], ["C", 0.0, 0.8333, 0.1276], ["C", 0.0, 0.3333, 0.1276], ["Si", 0.1667, 0.6667, 0.1702], ["Si", 0.3333, 0.0, 0.1702], ["Si", 0.1667, 0.1667, 0.1702], ["Si", 0.3333, 0.5, 0.1702], ["Si", 0.5, 0.8333, 0.1702], ["Si", 0.5, 0.3333, 0.1702], ["Si", 0.6667, 0.6667, 0.1702], ["Si", 0.8333, 0.0, 0.1702], ["Si", 0.6667, 0.1667, 0.1702], ["Si", 0.8333, 0.5, 0.1702], ["Si", 0.0, 0.8333, 0.1702], ["Si", 0.0, 0.3333, 0.1702], ["C", 1.0, 0.5, 0.1842], ["C", 0.1667, 0.8333, 0.1842], ["C", 0.0, 0.0, 0.1842], ["C", 0.1667, 0.3333, 0.1842], ["C", 0.3333, 0.6667, 0.1842], ["C", 0.3333, 0.1667, 0.1842], ["C", 0.5, 0.5, 0.1842], ["C", 0.6667, 0.8333, 0.1842], ["C", 0.5, 1.0, 0.1842], ["C", 0.6667, 0.3333, 0.1842], ["C", 0.8333, 0.6667, 0.1842], ["C", 0.8333, 0.1667, 0.1842], ["Si", 1.0, 0.5, 0.2269], ["Si", 0.1667, 0.8333, 0.2269], ["Si", 0.0, 0.0, 0.2269], ["Si", 0.1667, 0.3333, 0.2269], ["Si", 0.3333, 0.6667, 0.2269], ["Si", 0.3333, 0.1667, 0.2269], ["Si", 0.5, 0.5, 0.2269], ["Si", 0.6667, 0.8333, 0.2269], ["Si", 0.5, 1.0, 0.2269], ["Si", 0.6667, 0.3333, 0.2269], ["Si", 0.8333, 0.6667, 0.2269], ["Si", 0.8333, 0.1667, 0.2269], ["C", 0.1667, 0.6667, 0.2411], ["C", 0.3333, 0.0, 0.2411], ["C", 0.1667, 0.1667, 0.2411], ["C", 0.3333, 0.5, 0.2411], ["C", 0.5, 0.8333, 0.2411], ["C", 0.5, 0.3333, 0.2411], ["C", 0.6667, 0.6667, 0.2411], ["C", 0.8333, 0.0, 0.2411], ["C", 0.6667, 0.1667, 0.2411], ["C", 0.8333, 0.5, 0.2411], ["C", 0.0, 0.8333, 0.2411], ["C", 0.0, 0.3333, 0.2411], ["H", 0.1667, 0.6667, 0.2652], ["H", 0.3333, 0.0, 0.2652], ["H", 0.1667, 0.1667, 0.2652], ["H", 0.3333, 0.5, 0.2652], ["H", 0.5, 0.8333, 0.2652], ["H", 0.5, 0.3333, 0.2652], ["H", 0.6667, 0.6667, 0.2652], ["H", 0.8333, 0.0, 0.2652], ["H", 0.6667, 0.1667, 0.2652], ["H", 0.8333, 0.5, 0.2652], ["H", 0.0, 0.8333, 0.2652], ["H", 0.0, 0.3333, 0.2652], ["Hf", 0.205, 0.0284, 0.8767], ["O", 0.3906, 0.0332, 0.8852], ["O", 0.6537, 0.3239, 0.6532], ["O", 0.9979, 0.0436, 0.792], ["Hf", 0.9874, 0.32, 0.874], ["O", 0.4978, 0.5067, 0.6551], ["O", 0.4567, 0.5068, 0.7183], ["O", 0.1348, 0.4688, 0.7052], ["Hf", 0.5497, 0.6854, 0.931], ["Hf", 0.5524, 0.6757, 0.6877], ["Hf", 0.3328, 0.404, 0.8793], ["O", 0.3548, 0.5991, 0.9062], ["O", 0.2664, 0.8363, 0.71], ["Dy", 0.8414, 0.9922, 0.7523], ["Dy", 0.9397, 0.8517, 0.6899], ["O", 0.7085, 0.7781, 0.8989], ["O", 0.9914, 0.6538, 0.7053], ["O", 0.8365, 0.1525, 0.9009], ["Hf", 0.1642, 0.6473, 0.6842], ["O", 0.4268, 0.8203, 0.7975], ["O", 0.9985, 0.8933, 0.7408], ["O", 0.6597, 0.8247, 0.9634], ["O", 0.5806, 0.9167, 0.9107], ["O", 0.8227, 0.6072, 0.8353], ["Dy", 0.9953, 0.2382, 0.6877], ["O", 0.3339, 0.6561, 0.9609], ["O", 0.3153, 0.2295, 0.9068], ["O", 0.1041, 0.9029, 0.8412], ["O", 0.0609, 0.5128, 0.8985], ["O", 0.5046, 0.0034, 0.9623], ["O", 0.6704, 0.3052, 0.9634], ["O", 0.2904, 0.2256, 0.7942], ["Hf", 0.9858, 0.8026, 0.9318], ["O", 0.8267, 0.1635, 0.6529], ["O", 0.0645, 0.6832, 0.8055], ["O", 0.6524, 0.3258, 0.7909], ["O", 0.4917, 0.0013, 0.6542], ["O", 0.5078, 0.5121, 0.9617], ["O", 0.1758, 0.3964, 0.8522], ["Hf", 0.6982, 0.2501, 0.7449], ["Hf", 0.6458, 0.5731, 0.7492], ["Dy", 0.9032, 0.8106, 0.8075], ["Dy", 0.188, 0.0956, 0.7544], ["O", 0.5979, 0.3586, 0.854], ["O", 0.525, 0.8156, 0.711], ["O", 0.3437, 0.1663, 0.6532], ["Hf", 0.5708, 0.1601, 0.8624], ["O", 0.9499, 0.1242, 0.8517], ["O", 0.5206, 0.4993, 0.7866], ["O", 0.3301, 0.6652, 0.6563], ["Hf", 0.1497, 0.1681, 0.9375], ["O", 0.2243, 0.6416, 0.7536], ["O", 0.6362, 0.0194, 0.8515], ["Dy", 0.346, 0.8159, 0.8992], ["O", 0.1416, 0.8224, 0.9612], ["O", 0.8363, 0.6208, 0.7731], ["O", 0.2742, 0.2217, 0.8513], ["Hf", 0.2878, 0.873, 0.815], ["O", 0.2733, 0.1245, 0.709], ["Dy", 0.0665, 0.7261, 0.7516], ["Hf", 0.1098, 0.4275, 0.7524], ["O", 0.6763, 0.0589, 0.7571], ["O", 0.1431, 0.8248, 0.9008], ["O", 0.2579, 0.93, 0.7715], ["O", 0.1355, 0.3707, 0.7929], ["O", 0.4255, 0.0935, 0.8266], ["O", 0.7255, 0.6994, 0.7103], ["Hf", 0.6777, 0.1152, 0.9351], ["O", 0.6596, 0.8325, 0.6551], ["O", 0.913, 0.4041, 0.7644], ["O", 0.7304, 0.7968, 0.8412], ["O", 0.1783, 0.8418, 0.6561], ["O", 0.0078, 0.9914, 0.963], ["Hf", 0.759, 0.9695, 0.8747], ["O", 0.9991, 0.5063, 0.655], ["O", 0.5179, 0.0914, 0.7157], ["O", 0.8145, 0.2723, 0.7082], ["Dy", 0.7962, 0.4709, 0.6851], ["O", 0.0097, 0.0141, 0.6548], ["Hf", 0.481, 0.327, 0.815], ["O", 0.8373, 0.1624, 0.964], ["Dy", 0.6634, 0.0294, 0.6871], ["O", 0.4817, 0.5196, 0.8454], ["O", 0.2719, 0.7622, 0.8538], ["O", 0.9056, 0.4033, 0.8434], ["Dy", 0.5318, 0.695, 0.8099], ["O", 0.6323, 0.234, 0.9062], ["Dy", 0.0287, 0.653, 0.8635], ["Hf", 0.1606, 0.4922, 0.936], ["O", 0.0828, 0.2285, 0.7356], ["O", 0.8342, 0.6736, 0.9619], ["Dy", 0.5252, 0.3321, 0.9337], ["O", 0.8498, 0.0085, 0.7042], ["O", 0.1633, 0.3337, 0.9646], ["O", 0.7019, 0.7771, 0.7747], ["O", 0.3223, 0.1816, 0.9626], ["Dy", 0.4281, 0.8765, 0.7479], ["Hf", 0.3487, 0.0176, 0.6843], ["Hf", 0.6947, 0.6134, 0.8697], ["O", 0.0452, 0.999, 0.9069], ["Dy", 0.3395, 0.3281, 0.6851], ["O", 0.0179, 0.4965, 0.963], ["Hf", 0.1222, 0.2191, 0.8192], ["Hf", 0.8609, 0.4795, 0.8038], ["O", 0.5394, 0.5048, 0.9035], ["O", 0.1771, 0.3278, 0.6546], ["O", 0.1347, 0.3171, 0.9089], ["O", 0.8661, 0.6535, 0.8964], ["O", 0.6621, 0.4111, 0.7283], ["O", 0.8331, 0.666, 0.6553]]}, "definitions": "The barrier for holes is the channel's valence edge less the insulator's, and that for electrons is the insulator's conduction edge less the channel's. By our own rule, the glass's valence edge passes over one filled level for every 20 anions, which in oxides usually puts it 0.2 to 0.7 eV under the highest, and with nitrogen can put it further. Its conduction edge passes over up to as many empty levels that are spread over fewer than ten atoms.", "run_times": ["r²SCAN and HSE06 on the channel's crystal in our DFT code (8 atoms): 8 s on 16 vCPUs (Intel Xeon).", "melt, quench and vibrations of the glass with PET-MAD, 6 runs (98 atoms): 1,122 to 1,716 s each on 4 vCPUs (AMD EPYC, Intel Xeon).", "r²SCAN relaxation of the glass in our DFT code, 6 runs (98 atoms): 154 to 980 s each on 16 vCPUs (Intel Xeon).", "levels of the glass in our DFT code, once with HSE06 and twice with dielectric-dependent PBE0, 6 runs (98 atoms): 552 to 816 s each on 16 vCPUs (AMD EPYC, Intel Xeon).", "melt and quench of the insulator on the channel with PET-MAD, 10 runs (278 atoms): 768 to 1,799 s each on 16 vCPUs (AMD EPYC, Intel Xeon).", "r²SCAN relaxation of the stack in our DFT code, 10 runs (374 atoms): 291 to 615 s each on 16 vCPUs (AMD EPYC, Intel Xeon)."]}